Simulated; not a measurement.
{"material": "amorphous HfO₂", "defect": "B in place of Hf", "method": "These results are calculated by density functional theory, in the hybrid HSE06 unless a key names another functional. The film is modelled by 6 periodic cells, with no surface, which were chosen from 12 for a low energy and a wide gap. First the learned potential PET-MAD-S 1.6 quenched them from the melt at about 70 K/ps, with springs to keep hot anions from pairing. r²SCAN then aged each by keeping whichever of over 100 local disturbances lowered it, and r²SCAN+rVV10 relaxed it to zero stress. Plain r²SCAN then relaxed its atoms once more. Each site is a random Hf atom of a cell. The film only relaxes about the defect, and isn't melted or annealed with it, so an impurity that was there during growth may be bonded otherwise. Our plane-wave PAW DFT code relaxed each charge at fixed volume and spin, first in r²SCAN (500 eV) from distorted starts and from the neighbouring charges' structures, and then in HSE06 (450 eV) from the best of those, at Γ. Spin–orbit coupling and zero-point motion are left out. Charged cells have Kumagai and Oba's correction, and vertical levels that of Gake et al., both in our own code, with the film's dielectric constants from perturbation theory in r²SCAN, at Γ in one to three of its cells.", "known_error": "In our tests, mostly on vacancies, H and main-group guests in oxides and nitrides, a site's thermodynamic level in HSE06 moved by 0.05 eV in VASP at the same structures (root mean square), by 0.2 in a cell four times as large, and by 0.2 with 60% more starts, which moved a mean of six sites by 0.1. Most hardly moved, and a few by 1 eV or more. Those starts moved HSE06's vertical levels by 0.4 eV, and formation energies in both HSE06 and r²SCAN by 0.2, apart from two sites in Si₃N₄. Where we compared them, HSE06's gaps of such cells lay from about 1.5 eV under measured ones (SiO₂ and AlN) to about 1 over (Nb₂O₅), so whether a level near an edge is in a real film's gap isn't settled.", "check_against_measurements": "In HSE06, eleven vertical levels in amorphous oxides were 0.9 eV from measured absorption, photoemission and detrapping energies (root mean square), which misses our bar of 0.6, though an absorption also has the attraction that these leave out. The error in a change was 1.2 eV, against 2.1 for predicting none. HSE06's thermodynamic levels in two silicate glasses failed against redox potentials in melts: under 80% of pairs were in order, and changes were worse than predicting none. A melt compensates each charge and these cells don't, and the errors follow the defect's charge, by about 1 eV for each unit.", "definitions": "A level is the Fermi level at which two relaxed charges are equal in energy, whatever barrier lies between them. A vertical level keeps the atoms of its first charge, and has no attraction between electron and hole. Each method's edges are its own highest filled and lowest empty levels of the same cell with nothing added. They can be tail states, and they and the film's own traps can lie on the miscoordinated atoms that a fast quench leaves. U is the level at which a charge gains an electron less that at which it loses one. It is given only at sites where every carrier is on or beside the defect, and the spin on the B changes in both steps with no bond between anions made or broken, so its mean needn't be the difference of the mean levels. A carrier counts as spread if under about half of it lies in a sphere of 15 atoms' volume. So small a cell can't hold a shallow, hydrogen-like state. A state with no unpaired electron is spin-restricted. Each method has its own state of each charge, which is the lowest that it found, except that one with a spread carrier has to be 0.7 eV lower to count, and one with a carrier trapped elsewhere 0.5 eV. Charges that weren't tried can be lower, as the film itself can trap further carriers. A bond is any contact within 0.45 Å of the covalent radii's sum that no third atom bridges at over 80°. Formation energies have the Fermi level at the method's own valence edge, and exchange atoms with α-rhombohedral B and hcp Hf. They leave out what the glass itself gained, where undoing the defect shows a gain. If the B held all the change, its formal valence would be the charge plus 4. An atom's spin or share is that in its Voronoi cell.", "charges_tried": ["0", "−1"], "site": "2 of 6", "place_angstrom": [9.47, 2.66, 7.6], "bonds_of_the_Hf_that_was_there_in_r2scan": "O at 1.96, O at 1.98, O at 2.02, O at 2.13, O at 2.16, O at 2.48, O at 2.77 Å", "the_host_cells_atoms_by_number_of_bonds_in_r2scan": {"Hf": {"6": 9, "7": 20, "8": 6, "9": 1}, "O": {"2": 1, "3": 37, "4": 32, "5": 2}}, "structure_before_relaxing_made_from_the_r2scan_host": {"lattice_angstrom": [[10.716, 0.198, -0.135], [0.195, 10.856, 0.181], [-0.131, 0.181, 10.721]], "positions_angstrom": {"Hf1": [1.67, 3.96, 5.41], "Hf2": [6.84, 9.04, 3.73], "Hf3": [1.4, 0.49, 5.13], "Hf4": [10.37, 1.7, 2.47], "Hf5": [6.75, 5.89, 2.44], "Hf6": [5.94, 1.47, 8.75], "Hf7": [9.3, 11.17, 10.78], "Hf8": [10.06, 5.91, 7.61], "Hf9": [9.34, 3.9, 4.69], "Hf10": [2.89, 4.46, 9.14], "Hf11": [5.9, 4.32, 7.35], "Hf12": [5.94, 4.17, 10.67], "Hf13": [2.96, 1.64, 7.52], "Hf14": [10.06, 9.2, 4.92], "Hf15": [5.26, 6.97, 9.06], "Hf16": [3.14, 9.58, 9.57], "Hf17": [7.66, 6.71, 5.67], "Hf18": [6.6, 9.41, 0.5], "Hf19": [2.44, 4.19, 1.81], "Hf20": [4.82, 9.37, 6.46], "Hf21": [9.97, 4.2, 0.06], "Hf22": [1.61, 8.99, 2.24], "Hf23": [10.19, 6.52, 2.88], "Hf24": [7.77, 9.19, 8.01], "Hf25": [6.88, 1.93, 2.2], "Hf26": [0.23, 10.12, 8.13], "Hf27": [4.4, 6.13, 4.87], "Hf28": [4.11, 7.13, 1.28], "Hf29": [2.0, 7.46, 6.84], "Hf30": [1.72, 1.21, 0.14], "Hf31": [8.98, 7.84, 10.76], "Hf32": [4.57, 2.64, 4.63], "Hf33": [1.31, 6.86, 10.36], "Hf34": [4.22, 10.75, 2.73], "Hf35": [7.54, 0.67, 5.51], "O36": [5.91, 6.32, 6.53], "O37": [1.08, 9.46, 6.24], "O38": [8.3, 10.36, 4.19], "O39": [10.89, 7.74, 1.1], "O40": [1.42, 5.94, 8.25], "O41": [3.9, 3.96, 0.49], "O42": [8.36, 4.91, 6.44], "O43": [4.77, 8.72, 10.52], "O44": [1.63, 2.27, 1.87], "O45": [2.92, 12.92, 5.52], "O46": [9.86, 4.17, 8.78], "O47": [5.77, 6.01, 0.48], "O48": [3.08, 4.05, 3.8], "O49": [10.38, 2.18, 0.23], "O50": [2.34, 2.45, 9.4], "O51": [8.77, 2.79, 3.06], "O52": [10.02, 6.48, 9.68], "O53": [5.26, 10.09, 4.49], "O54": [4.22, 5.5, 7.98], "O55": [8.57, 6.46, 1.55], "O56": [6.48, 1.84, 4.32], "O57": [3.57, 8.38, 7.98], "O58": [6.67, 10.97, 7.29], "O59": [7.33, 10.84, 9.79], "O60": [0.13, 5.08, 4.43], "O61": [7.0, 8.8, 5.87], "O62": [0.42, 2.4, 4.34], "O63": [8.83, 2.14, 5.75], "O64": [1.35, 4.74, 10.56], "O65": [10.68, 10.97, 4.02], "O66": [6.36, 8.0, 1.96], "O67": [7.37, 2.75, 7.96], "O68": [8.59, 9.35, 1.06], "O69": [3.64, 8.67, 2.54], "O70": [2.53, 3.62, 7.25], "O71": [4.54, 1.8, 2.78], "O72": [8.55, 0.98, 1.52], "O73": [10.65, 4.05, 6.44], "O74": [2.51, 5.83, 5.66], "O75": [3.22, 0.0, 0.67], "O76": [6.55, 5.36, 8.98], "O77": [4.63, 5.95, 2.85], "O78": [8.79, 7.82, 4.11], "O79": [1.26, 8.44, 8.75], "O80": [4.18, 0.38, 8.78], "O81": [0.54, 10.55, 1.32], "O82": [3.32, 10.74, 6.54], "O83": [2.19, -0.24, 3.37], "O84": [8.21, 5.38, 3.88], "O85": [5.37, 4.34, 5.25], "O86": [2.31, 6.24, 1.68], "O87": [6.34, 3.89, 2.11], "O88": [6.27, 7.04, 4.18], "O89": [4.9, 2.24, 6.76], "O90": [5.87, 8.63, 8.04], "O91": [10.81, 4.87, 1.8], "O92": [6.27, 1.91, 0.17], "O93": [0.72, 1.14, 7.0], "O94": [8.09, 4.01, 0.23], "O95": [6.27, 10.57, 2.16], "O96": [10.72, 7.36, 6.23], "O97": [2.37, 8.43, 0.4], "O98": [3.75, 7.97, 5.53], "O99": [9.25, 10.14, 6.7], "O100": [8.51, 7.34, 7.49], "O101": [0.61, 8.02, 3.7], "O102": [9.55, 9.42, 9.36], "O103": [4.92, 3.32, 8.99], "O104": [7.22, 8.08, 9.89], "O105": [3.35, 6.57, 10.04], "O106": [1.63, 10.9, 9.43], "O107": [9.58, 1.03, 8.72], "B108": [9.47, 2.66, 7.6]}}, "gap_in_hse06_ev": 5.43, "gap_in_r2scan_ev": 4.33, "levels": [{"charges": "0/−1", "above_valence_edge_in_hse06_ev": 0.76, "below_conduction_edge_in_hse06_ev": 4.67, "above_valence_edge_in_r2scan_ev": 0.05, "notes_on_hse06": ["Here the spin changes on the atoms beside the B, and hardly on the B itself."]}], "vertical_levels": [{"from_charge": "0", "to_charge": "−1", "above_valence_edge_in_hse06_ev": 2.68, "below_conduction_edge_in_hse06_ev": 2.75}], "states_in_hse06": [{"charge": "0", "unpaired_electrons": 1, "carriers": "on or beside the defect", "lowest_of_the_charges_tried_at_fermi_levels": "below 0.76 eV", "formation_energy_in_r2scan_ev": 6.38, "bonds_of_the_added_B": "O at 1.45, O at 1.47, O at 1.50, O at 1.58 Å", "atoms_with_most_spin": [{"atom": "O107", "spin": 0.67, "from_the_added_atom_angstrom": 1.6, "bonds": "B at 1.58, Hf at 2.19, Hf at 2.81 Å"}, {"atom": "O49", "spin": 0.28, "from_the_added_atom_angstrom": 3.0, "bonds": "Hf at 2.10, Hf at 2.16, Hf at 2.16 Å"}], "other_minima": [{"uncorrected_energy_over_this_in_hse06_ev": -0.37, "unpaired_electrons": 1, "carriers": "some trapped elsewhere in the film"}, {"uncorrected_energy_over_this_in_hse06_ev": -0.08, "unpaired_electrons": 1, "carriers": "some trapped elsewhere in the film"}], "unpaired_electrons_tried_in_either_method": [1], "starts": {"HSE06": 4, "r²SCAN": 10}, "largest_force_ev_per_angstrom": 0.041, "relaxed_positions_of_atoms_that_moved_over_0.15_angstrom": {"Hf3": [1.57, 0.41, 5.16], "Hf4": [10.35, 1.55, 2.71], "Hf7": [9.24, 11.33, 10.74], "Hf9": [9.41, 3.96, 4.91], "Hf11": [5.76, 4.41, 7.41], "Hf17": [7.6, 6.9, 5.8], "Hf21": [9.94, 4.12, -0.21], "Hf23": [10.11, 6.39, 2.81], "Hf24": [7.78, 9.4, 7.99], "Hf35": [7.94, 0.96, 5.49], "O36": [5.83, 6.51, 6.67], "O42": [8.38, 5.14, 6.32], "O44": [1.3, 2.3, 1.83], "O46": [9.43, 3.99, 8.46], "O49": [10.39, 2.07, -0.3], "O51": [8.72, 2.36, 3.74], "O53": [5.2, 9.91, 4.38], "O55": [8.49, 6.65, 1.51], "O56": [6.42, 1.73, 4.45], "O58": [7.03, 11.28, 7.28], "O60": [0.26, 4.89, 4.16], "O62": [0.48, 2.29, 4.51], "O63": [8.87, 2.52, 6.47], "O65": [10.75, 10.89, 4.18], "O67": [7.27, 2.99, 8.16], "O72": [8.62, 1.26, 1.52], "O73": [10.8, 4.43, 6.36], "O81": [0.44, 10.63, 1.44], "O82": [3.53, 10.75, 6.47], "O84": [8.42, 5.29, 3.67], "O90": [5.85, 8.91, 8.1], "O91": [10.63, 4.91, 1.53], "O93": [1.05, 0.93, 7.07], "O100": [8.54, 7.52, 7.52], "O102": [9.54, 9.67, 9.32], "O106": [1.45, 10.81, 9.62], "O107": [9.2, 1.55, 8.66], "B108": [8.71, 2.86, 7.91]}}, {"charge": "−1", "unpaired_electrons": 0, "lowest_of_the_charges_tried_at_fermi_levels": "above 0.76 eV", "formation_energy_in_r2scan_ev": 6.43, "correction_included_in_hse06_ev": 0.44, "bonds_of_the_added_B": "O at 1.49, O at 1.50, O at 1.51, O at 1.57 Å", "other_minima": [{"uncorrected_energy_over_this_in_hse06_ev": 0.22, "unpaired_electrons": 0}], "unpaired_electrons_tried_in_either_method": [0], "starts": {"HSE06": 3, "r²SCAN": 7}, "largest_force_ev_per_angstrom": 0.029, "relaxed_positions_of_atoms_that_moved_over_0.15_angstrom": {"Hf7": [9.28, 11.31, 10.68], "Hf9": [9.39, 3.92, 4.9], "Hf21": [9.95, 4.09, -0.18], "Hf35": [7.82, 0.89, 5.64], "O36": [5.89, 6.45, 6.64], "O46": [9.53, 3.82, 8.51], "O51": [8.75, 2.58, 3.43], "O52": [9.97, 6.34, 9.64], "O56": [6.52, 1.84, 4.47], "O58": [6.86, 11.13, 7.29], "O60": [0.23, 4.92, 4.2], "O62": [0.45, 2.32, 4.48], "O63": [8.92, 2.41, 6.4], "O67": [7.35, 2.83, 8.15], "O73": [10.78, 4.41, 6.36], "O82": [3.47, 10.74, 6.47], "O84": [8.37, 5.4, 3.83], "O90": [5.84, 8.82, 8.09], "O91": [10.68, 4.86, 1.58], "O93": [1.03, 0.99, 7.05], "O102": [9.53, 9.57, 9.33], "O106": [1.45, 10.85, 9.62], "O107": [9.28, 1.33, 8.57], "B108": [8.83, 2.63, 7.96]}}]}